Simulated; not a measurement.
{"formula": "C6H4BrClO", "space_group": "P2_1/c", "property": "effective masses", "method": {"name": "r²SCAN+rVV10 without spin–orbit coupling or phonons, as the bare bands' conductivity masses, averaged over each edge's carriers at 300 K", "program": "The DFT code and BoltzTraP2 26.3.1"}, "notes": ["A carrier's mass is the harmonic mean over directions.", "The distance to the next band is the least at one k-point, among the states within 0.1 eV of the edge.", "A density-of-states mass gives the effective density of states at 300 K, and can lie under the conductivity mass where a band isn't parabolic.", "The remaining notes are on the crystal's structure and ground state.", "In a crystal of molecules, the gap in r²SCAN+rVV10 was typically 35 to 45% narrower than by G₀W₀ in our tests."], "structure": {"cell": {"a": 11.375, "b": 3.997, "c": 15.197, "beta": 108.66}, "sites": [["C", "4e", 0.1363, 0.105, 0.1339], ["C", "4e", 0.1617, 0.5149, 0.7239], ["C", "4e", 0.2215, 0.0504, 0.0873], ["C", "4e", 0.2706, 0.6882, 0.7678], ["C", "4e", 0.3313, 0.6234, 0.6302], ["C", "4e", 0.3545, 0.7419, 0.7203], ["H", "4e", 0.0208, 0.2163, 0.2454], ["H", "4e", 0.0511, 0.24, 0.1002], ["H", "4e", 0.2895, 0.722, 0.3383], ["H", "4e", 0.4394, 0.6223, 0.2534], ["O", "4e", 0.0791, 0.0304, 0.2719], ["Br", "4e", 0.1829, 0.2169, 0.965], ["Cl", "4e", 0.4399, 0.6946, 0.5748]], "relaxed_in": "r²SCAN+rVV10", "starting_structure": "a measured one from the Crystallography Open Database"}, "values": {"electron_mass_mₑ": 4.1, "electron_masses_by_direction_mₑ": {"along b": 3.0, "along [101]": 4.1, "at 17° from [10−1]": 6.5}, "electron_density_of_states_mass_mₑ": 3.5, "effective_density_of_conduction_states_at_300_K_per_cm3": 1.7e+20, "conduction_bottom_at": "Γ", "distance_to_the_next_conduction_band_eV": 0.0, "hole_mass_mₑ": 4.1, "hole_masses_by_direction_mₑ": {"along b": 2.1, "at 8° from c": 4.3, "at 8° from the normal to the bc plane": 35}, "hole_density_of_states_mass_mₑ": 4.4, "effective_density_of_valence_states_at_300_K_per_cm3": 2.3e+20, "valence_top_at": "Γ", "distance_to_the_next_valence_band_eV": 0.0}, "ground_state": {"method": "r²SCAN+rVV10", "program": "dft", "energy_above_hull_meV_per_atom": 246, "magnetic_order": "none"}, "notes_on_the_results": {"on_the_method": {"known_error": "We have no test on crystals of molecules or on bands as narrow as its electrons' and holes', whose masses depend strongly on the functional, and whose real carriers often hop as small polarons."}}, "run_times": {"this_property": ["r²SCAN+rVV10 single point with band energies, 6 runs (52 atoms, 16 k-points): from 12 s (bands at 5 k-points) to 41 s (bands at 320 k-points) on 16 vCPUs, summing to 2.6 min.", "BoltzTraP2, band interpolation and Boltzmann transport (52 atoms, 10 bands, 274 irreducible k-points): 13 s on 4 vCPUs (AMD EPYC).", "Together these used 42 vCPU-minutes."]}}